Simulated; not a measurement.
{"formula": "SrPdTe", "space_group": "I4_1md", "property": "band gap under pressure", "method": {"name": "r²SCAN+rVV10, from cells of slightly less and more volume with the shape and atoms relaxed, at 0 K", "program": "dft", "known_error": "In our tests of r²SCAN on nine mostly stiff crystals without moments, the gap's dE/d ln V was on average 1.0 eV from the measured one and its dE/dP 7 meV per GPa, though a soft crystal's error per GPa can be many times that."}, "notes": ["The slopes leave out spin–orbit coupling, which can change them.", "The remaining notes are on the crystal's structure and ground state.", "Without spin–orbit coupling, a narrow gap in r²SCAN+rVV10 of a compound of Sb, Te, Hg or Tl can be too wide as well as too narrow."], "values": {"gap_slope_with_pressure_meV_per_GPa": -24.8, "gap_slope_with_log_volume_eV": 1.57, "least_direct_gap_slope_with_log_volume_eV": 1.69, "hydrostatic_bulk_modulus_GPa": 63.0}, "structure": {"cell": {"a": 4.452, "c": 16.213}, "sites": [["Sr", "4a", 0, 0, 0], ["Pd", "4a", 0, 0, 0.4223], ["Te", "4a", 0, 0, 0.5851]], "relaxed_in": "r²SCAN+rVV10", "starting_structure": "a calculated one from the Alexandria database"}, "ground_state": {"method": "r²SCAN+rVV10", "program": "dft", "energy_above_hull_meV_per_atom": 104, "band_gap_eV": 0.21, "band_gap_with_spin_orbit_eV": 0.17, "magnetic_order": "none"}, "notes_on_the_results": {"notes": ["With 1% less and more volume (steps of 0.01 in ln V), and the shape and atoms relaxed, the pressure changes by +0.65 and −0.62 GPa, which is a bulk modulus of 63.0 GPa. Each 1% of volume changes a by 0.41% and c by 0.18%.", "The r²SCAN+rVV10 gap changes by −16 meV when squeezed and by +16 meV when stretched, so dE/d ln V is 1.57 eV and dE/dP is −24.8 meV per GPa.", "The least direct gap changes by −17 meV when squeezed and by +17 meV when stretched, so its dE/d ln V is 1.69 eV and its dE/dP is −26.9 meV per GPa.", "The remaining notes are on the crystal's structure and ground state.", "Another structure of this formula, one from Alexandria in space group P6_3/mmc, lies 36 meV per atom below the crystal."]}, "run_times": {"this_property": ["r²SCAN+rVV10 relaxation in a fixed cell, 5 runs (6 atoms, 243 k-points): from 19 s (1 step) to 42 s (4 steps) on 4 vCPUs (Intel Xeon), summing to 2.4 min.", "r²SCAN+rVV10 single point with band energies, 3 runs (6 atoms, 147 k-points, bands at 91 k-points): 24 to 29 s each on 4 vCPUs (Intel Xeon), summing to 82 s.", "Together these used 15 vCPU-minutes."]}}